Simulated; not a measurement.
{"formula": "Sr2YbNbO6", "space_group": "P2_1/c", "property": "lattice thermal conductivity", "of": {"temperature_K": 600}, "method": {"name": "the phonons' Boltzmann equation with three-phonon, four-phonon and isotope scattering but none by spins, and wave-like tunnelling between branches, on forces from r²SCAN", "program": "The DFT code, phono3py 4.13 and FourPhonon 1.3, with our own scripts for the force constants", "known_error": "In our test of r²SCAN near 300 K on 7 crystals with such strongly damped phonons, it was typically a factor of 1.4 from the measured value, and mostly too low. None of those was a metal or a magnet, or held hydrogen."}, "notes": ["The conductivity is a mean over directions, for the perfect lattice as it is at 0 K, whether or not that survives to this temperature.", "The force constants were fitted to the forces in 36 randomly displaced supercells, with Born charges found by perturbation theory with PBEsol+U, on the crystal as relaxed in that, with a U of 5.4 eV on Yb.", "The forces are those of the antiferromagnetic state that was calculated, at 0 K. Heat that the spins carry is left out, and so is their scattering of phonons. That scattering would lower the lattice's part, above all where the spins are disordered. In our test at 300 K, MnF₂, MnO and MnTe, and NiO and Fe₂O₃ with a U, came out at 0.7 to 1.4 times their measured conductivities, but Cr₂O₃ at 3.4 times.", "The strongest bonds set the cubic forces' share, which says little of a loosely held atom.", "The carriers' medians are weighted by the heat that each mode carries, and that of the free path needn't be the product of the other two. These medians follow whichever modes still carry the heat, so more scattering can raise them.", "Branches are counted from the lowest at each wavevector.", "The phonons' mesh has 405 wavevectors, and a listed mode's share of the heat is that of all its equivalent wavevectors together. The modes nearest Γ also stand for the longer waves that the mesh misses, so their shares, and those of the lowest frequencies, depend on the mesh. The four-phonon rates are sampled at random, so the lifetime and share of a mode that is scattered mostly that way can be far off.", "Tunnelling between branches is in the conductivity, and is left out of the shares of the heat and of the medians.", "The heat capacity and the diffusivity too are the vibrations' alone.", "Wavevectors q are in the reciprocal axes of the conventional cell.", "The values leave out spin–orbit coupling.", "The remaining notes are on the crystal's structure and ground state.", "r²SCAN binds trivalent Yb too weakly, by about 0.6 eV for each Yb atom beyond its usual error, and divalent YbCl₂ by 0.4, in our tests against measurement. It also puts Yb's filled 4f levels too high, which narrows the gap of a compound of divalent Yb or closes it.", "Beside the open 4f shell of trivalent Ce, Eu or Yb, the gap in r²SCAN usually opens at the 4f levels, and was 4 to 8 times too narrow in our tests on five oxides.", "With spin–orbit coupling a gap in r²SCAN is usually too narrow, so it needn't be nearer the real one than the gap without.", "r²SCAN can choose the wrong magnetic order, or give one to a crystal that really has none."], "caution": "Some of these results are doubtful; see the notes after them.", "values": {"conductivity_W_per_m_K": 1.8, "conductivity_by_axis_W_per_m_K": {"a": 1.8, "b": 1.7, "c": 1.8}, "principal_conductivities_W_per_m_K": [1.7, 1.8, 1.9], "isotopically_pure_conductivity_W_per_m_K": 1.8, "conductivity_in_100_nm_grains_W_per_m_K": 1.6, "conductivity_by_axis_within_one_100_nm_grain_W_per_m_K": {"a": 1.6, "b": 1.5, "c": 1.6}, "frequency_below_which_heat_is_carried_in_100_nm_grains_cm-1": {"50%": 62, "90%": 197}, "percent_of_heat_by_the_lowest_three_branches_in_100_nm_grains": 62, "lattice_thermal_diffusivity_mm2_per_s": 0.63, "isochoric_heat_capacity_MJ_per_m3_K": 2.84, "heat_carriers": {"median_free_path_nm": 11, "median_speed_km_per_s": 2.8, "median_lifetime_ps": 3.5, "percent_of_heat_capacity_that_carries_half_the_heat": 0.44}, "frequency_below_which_heat_is_carried_cm-1": {"50%": 58, "90%": 166}, "percent_of_heat_by_frequency_cm-1": {"0 to 50": 43, "50 to 100": 30, "100 to 150": 15, "150 to 200": 5, "200 to 250": 2, "250 to 300": 1, "300 to 350": 2, "over 350": 3}, "percent_of_heat_by_branch": {"1": 22, "2": 20, "3": 26, "4": 1, "5": 1, "6": 1, "7 to 60": 28}, "modes_that_carry_the_most_heat": [{"branch": 3, "at": "q = (1/9, 0, 0)", "equivalent_wavevectors": 2, "frequency_cm-1": 47, "speed_km_per_s": 5.8, "lifetime_ps": 10, "percent_of_heat": 4.2}, {"branch": 3, "at": "q = (0, 1/9, 0)", "equivalent_wavevectors": 2, "frequency_cm-1": 38, "speed_km_per_s": 5.8, "lifetime_ps": 12, "percent_of_heat": 4.1}, {"branch": 3, "at": "q = (1/9, 0, −1/5)", "equivalent_wavevectors": 2, "frequency_cm-1": 45, "speed_km_per_s": 5.9, "lifetime_ps": 9.2, "percent_of_heat": 3.8}, {"branch": 3, "at": "q = (0, 1/9, 1/5)", "equivalent_wavevectors": 4, "frequency_cm-1": 63, "speed_km_per_s": 5.8, "lifetime_ps": 5.0, "percent_of_heat": 3.3}, {"branch": 3, "at": "q = (0, 0, 1/5)", "equivalent_wavevectors": 2, "frequency_cm-1": 51, "speed_km_per_s": 6.0, "lifetime_ps": 6.7, "percent_of_heat": 3.0}, {"branch": 3, "at": "q = (1/9, 1/9, −1/5)", "equivalent_wavevectors": 4, "frequency_cm-1": 59, "speed_km_per_s": 5.7, "lifetime_ps": 4.1, "percent_of_heat": 2.6}, {"branch": 3, "at": "q = (1/9, 1/9, 0)", "equivalent_wavevectors": 4, "frequency_cm-1": 62, "speed_km_per_s": 5.7, "lifetime_ps": 3.5, "percent_of_heat": 2.2}, {"branch": 1, "at": "q = (1/9, 1/9, 0)", "equivalent_wavevectors": 4, "frequency_cm-1": 30, "speed_km_per_s": 2.9, "lifetime_ps": 12, "percent_of_heat": 1.9}], "heat_capacity_weighted_anharmonic_linewidth_percent_of_frequency": 7.4, "cubic_forces_at_classical_thermal_displacements_percent_of_harmonic": 22, "four_phonon_percent_of_heat_carrying_phonons_scattering": 16, "tunnelling_percent_of_conductivity": 35}, "structure": {"cell": {"a": 5.787, "b": 5.833, "c": 10.012, "beta": 125.1}, "sites": [["Sr", "4e", 0.2572, 0.0334, 0.7498], ["Yb", "2a", 0, 0, 0], ["Nb", "2d", 0.5, 0, 0.5], ["O", "4e", 0.1865, 0.0221, 0.2631], ["O", "4e", 0.2659, 0.7023, 0.0385], ["O", "4e", 0.3433, 0.226, 0.0429]], "relaxed_in": "r²SCAN", "starting_structure": "a measured one from the Crystallography Open Database"}, "ground_state": {"method": "r²SCAN", "program": "dft", "energy_above_hull_meV_per_atom": 0, "magnetic_order": "antiferromagnetic"}, "notes_on_the_results": {"notes": ["The direction of the lowest principal value lies along b.", "The conductivity would be 14% higher without four-phonon scattering, and unchanged in the relaxation-time approximation.", "Our own correction for the longest sound waves, which phono3py's mesh samples poorly, gives 11% of the conductivity.", "The grains' walls are taken to scatter every phonon. The conductivity in grains includes 0.62 W/(m K) of tunnelling, which was calculated again with the walls' scattering added to the modes' widths. The values by axis within one grain include tunnelling.", "Tunnelling isn't calculated again for the mean values without four-phonon scattering and with one isotope of each element, but is held at 0.62 W/(m K).", "By the fitted force constants, the lowest optical mode at Γ is 87 cm⁻¹, with 40% of its kinetic energy on Sr, 40% on Yb and 13% on O; and the lowest mode of the waves that double the cell, at q = (0, 0, 1/2), is 60 cm⁻¹, moving the atoms mostly along a, with 38% of its kinetic energy on Yb, 33% on Sr, 15% on O and 14% on Nb. A mode can be low because its atoms are heavy, so these shares needn't show which atom is held most loosely.", "At 600 K its phonons are strongly damped. Heat then also shifts their frequencies, which is left out, and can change the value by a third or more.", "The fitted force constants give no imaginary phonon.", "Its harmonic spectrum, by frozen waves, isn't settled, since shifts of the atoms by about 0.003 Å changed the energy or the moments by more than harmonic forces allow. So its stability isn't known, and the same may have spoilt the numbers here.", "The remaining notes are on the crystal's structure and ground state.", "The ground state's band edges weren't searched for again with spin–orbit coupling, so its gap with that may be too wide."]}, "run_times": {"this_property": ["Drawing of randomly displaced supercells: 3 s on 4 vCPUs (AMD EPYC).", "r²SCAN single point, 40 runs (spin-polarised): from 68 s (120 atoms, 3 k-points) to 13 min (200 atoms, 9 k-points) on 16 vCPUs (AMD EPYC), summing to 3.2 h.", "PBEsol+U single point, 2 runs (40 atoms, 16 k-points, spin-polarised): 2.5 to 4.0 min each on 4 vCPUs (AMD EPYC).", "PBEsol+U single point (40 atoms, 80 k-points, spin-polarised): 2.7 min on 16 vCPUs (Intel Xeon).", "PBEsol+U search for the lowest filling of the orbitals (40 atoms, 9 k-points, spin-polarised, light settings): 7.5 min on 4 vCPUs (AMD EPYC).", "PBEsol+U relaxation (40 atoms, 16 k-points, spin-polarised, 6 steps): 3.7 min on 16 vCPUs (AMD EPYC).", "PBEsol+U single point with band energies, 2 runs (40 atoms, 80 k-points, spin-polarised): 2.3 min (bands at 46 k-points) and 2.4 min (bands at 56 k-points) on 16 vCPUs (AMD EPYC).", "PBEsol+U DFPT permittivity and Born charges with their ground state (40 atoms, 32 k-points, 128-point k-mesh for the field's response in a reduced basis, spin-polarised): 14 min on 32 vCPUs (Intel Xeon).", "phono3py and FourPhonon, phonon Boltzmann transport with three-phonon scattering and randomly sampled four-phonon processes, after a fit of force constants to given forces (20 atoms, 405 three-phonon q-points): 5.8 min on 16 vCPUs (Intel Xeon).", "Together these used 64 vCPU-hours."]}}